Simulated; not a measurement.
{"material": "amorphous Si₂₇Ge₁₃Te₆₀", "family": "selector and phase-change alloys", "design": {"base": "Te", "second": "Si", "second_percent": 27, "third": "Ge", "third_percent": 13, "fourth": null, "fourth_percent": 0}, "nominal_atomic_percent": {"Ge": 13.0, "Si": 27.0, "Te": 60.0}, "method": "One cell of this glass, which learned potentials quenched from the melt and DFT then relaxed. One cell's values scatter about the glass's. The melts were cooled under a load, which was chosen to bring six trial glasses near their measured densities. So fast a quench leaves more disorder than a real glass has, and the composition may really crystallise or unmix. VASP then calculated the cells in r²SCAN+rVV10 at one k-point, without spin. A cell counts as relaxed if no force is over 0.15 eV/Å. A learned potential proposes how the ions follow a strain or a field, and directions in which it slides are pinned. That can leave one cell's modulus a fifth too high. The moduli are Voigt's averages, an upper bound. Neighbours are counted within 0.4 Å of the sum of their covalent radii but not across four-membered rings, and their means are over the atoms. The mean bond length averages each kind of bond's median. The formation energy is from the elements' crystals and molecules, whose runs had their own cutoff and k-meshes, with no correction. The electrons' responses are plain r²SCAN's. The spectrum is of independent electrons on a finer mesh, with the empty bands raised by HSE06's shift. Tauc's line is fitted where α is 100,000 to 400,000 per cm. The index is at 1550 nm, from that spectrum alone. The index leaves out the defects' absorption, below the Tauc gap or under 0.25 eV in r²SCAN. A nearly gapless cell's index can be a fifth from the others'.", "check_against_measurements": {"summary": "Against measurements on chalcogenide films and glasses, this method's mean error, and its root-mean-square error in a change, were: density 3% low and 4% (32 cases, and 1 with no value); Young's modulus 14% low and 20% (32 cases); index 7% high and 11% (18 cases); dielectric constant κ 4% high and 24% (8 cases, and 2 with no value); Tauc gap 22% low and 29% (27 cases). Over amorphous materials of all sorts, they were 1% high and 2% for 50 bond lengths, and 1% high and 13% for 53 coordination numbers. Between like materials the Tauc gap did no better than predicting no change. There were too few cases to judge dielectric constant κ. No formation energy or thermal conductivity was compared.", "properties": {"density": {"bar": "met", "least_change_taken_as_resolved": "10%"}, "Young's modulus": {"bar": "missed, with an error in a change of 20%, against a bar of 13% and 44% for predicting no change", "least_change_taken_as_resolved": "22%"}, "refractive index": {"bar": "missed, with an error in a change of 11%, against a bar of 3.5% and 22% for predicting no change", "least_change_taken_as_resolved": "13%"}, "mean bond length": {"bar": "missed, with an error in a change of 2.7% among films, against a bar of 2% and 22% for predicting no change", "least_change_taken_as_resolved": "4%"}, "mean coordination number": {"bar": "missed, with an error in a change of 13% (15% among films), against a bar of 10% and 69% for predicting no change", "least_change_taken_as_resolved": "17%"}}, "failed": {"Tauc gap, between like materials": "an error in a change of 29%, against a bar of 9% and 24% for predicting no change"}}, "atoms_in_the_cell": {"Ge": 13, "Si": 27, "Te": 60}, "density_g_per_cm3": 4.704, "youngs_modulus_gpa": 22.021, "mean_coordination": 2.82, "mean_bond_length_angstrom": 2.587, "formation_energy_ev_per_atom": 0.038, "bulk_modulus_gpa": 19.547, "shear_modulus_gpa": 8.391, "failures": [], "structure_from_the_learned_potential": {"cubic_cell_side_angstrom": 14.895, "positions_angstrom": {"Ge": [[12.339, 12.328, 4.363], [10.038, 3.762, 5.58], [12.745, 2.18, 13.744], [4.624, 1.975, 6.015], [14.727, 0.564, 13.63], [0.685, 5.827, 3.984], [13.582, 10.279, 0.091], [1.796, 12.573, 0.043], [0.84, 13.83, 7.115], [12.043, 8.471, 4.337], [2.657, 5.321, 7.586], [14.667, 4.743, 11.822], [0.963, 9.801, 4.135]], "Si": [[11.306, 1.431, 9.86], [3.914, 4.817, 12.811], [3.979, 13.292, 8.889], [1.145, 3.517, 0.648], [4.748, 4.653, 10.582], [0.174, 9.386, 1.892], [1.962, 10.378, 13.831], [9.813, 3.062, 1.607], [8.503, 1.962, 5.005], [2.765, 3.053, 13.885], [4.874, 0.203, 1.496], [7.856, 2.293, 2.735], [11.984, 0.419, 6.072], [4.376, 1.32, 14.298], [6.815, 4.338, 0.032], [10.479, 5.971, 6.569], [8.568, 10.674, 4.019], [7.933, 6.324, 9.27], [4.929, 10.589, 4.853], [9.409, 10.194, 13.769], [7.628, 8.968, 2.736], [10.596, 12.973, 11.316], [13.061, 14.837, 9.447], [4.216, 14.458, 12.702], [9.598, 9.231, 11.582], [2.513, 7.91, 10.986], [8.84, 7.36, 5.704]], "Te": [[10.074, 0.02, 4.473], [11.419, 7.58, 12.242], [9.702, 12.68, 13.675], [12.121, 13.339, 7.636], [11.719, 3.308, 11.499], [3.566, 14.416, 6.656], [4.896, 9.794, 7.262], [6.018, 11.833, 8.693], [1.909, 13.562, 12.462], [0.325, 5.488, 8.974], [3.601, 0.983, 3.452], [11.399, 4.071, 3.331], [6.689, 12.346, 4.382], [9.292, 9.774, 6.284], [1.999, 3.531, 5.626], [13.723, 10.306, 5.626], [7.256, 4.265, 10.563], [9.266, 4.918, 14.846], [7.092, 1.28, 6.908], [0.239, 1.069, 8.733], [10.221, 10.968, 9.85], [3.687, 9.885, 12.023], [5.839, 12.719, 13.49], [8.985, 6.888, 3.215], [3.614, 3.174, 8.882], [6.541, 2.304, 13.409], [10.434, 6.046, 9.096], [5.05, 0.176, 10.408], [2.072, 7.754, 5.295], [7.407, 0.02, 1.714], [14.418, 12.632, 2.688], [10.521, 11.312, 2.541], [14.664, 9.823, 12.687], [0.788, 1.095, 1.204], [2.375, 5.179, 2.013], [6.899, 6.258, 6.919], [11.676, 2.578, 7.466], [12.826, 6.575, 6.121], [0.552, 8.206, 9.417], [5.976, 3.913, 2.365], [1.842, 6.349, 12.871], [14.234, 3.401, 4.86], [14.057, 0.629, 4.686], [13.04, 12.84, 0.334], [7.338, 9.574, 0.236], [2.367, 8.778, 0.855], [10.88, 1.137, 0.407], [13.092, 13.451, 11.539], [7.384, 8.391, 10.68], [11.29, 8.792, 14.885], [13.698, 7.327, 2.385], [2.723, 11.762, 4.186], [1.234, 2.376, 11.955], [4.399, 6.982, 9.597], [13.766, 4.473, 14.756], [5.296, 8.447, 3.518], [1.825, 12.103, 9.084], [4.411, 12.544, 0.973], [9.273, 0.071, 10.409], [5.504, 6.31, 14.076]]}}, "structure_relaxed_by_dft": {"cubic_cell_side_angstrom": 14.894, "positions_angstrom": {"Ge": [[12.635, 12.498, 4.27], [10.064, 3.78, 5.66], [12.748, 2.245, 13.799], [4.68, 2.119, 6.423], [14.649, 0.551, 13.575], [0.524, 5.872, 3.781], [13.5, 10.271, 0.082], [1.802, 12.699, 14.805], [1.007, 13.723, 6.977], [11.979, 8.666, 4.423], [2.712, 5.213, 7.471], [14.624, 4.791, 11.797], [0.982, 9.736, 4.288]], "Si": [[11.436, 1.465, 9.857], [3.878, 4.781, 12.823], [4.064, 13.221, 8.865], [1.117, 3.541, 0.59], [4.755, 4.612, 10.605], [0.126, 9.658, 1.996], [1.894, 10.484, 13.775], [9.785, 3.092, 1.712], [8.493, 1.976, 5.084], [2.742, 2.999, 13.856], [4.835, 0.2, 1.454], [7.814, 2.259, 2.803], [12.003, 0.437, 6.049], [4.383, 1.302, 14.246], [6.787, 4.312, 0.061], [10.496, 6.023, 6.598], [8.523, 10.687, 4.012], [7.905, 6.258, 9.277], [4.922, 10.556, 4.878], [9.333, 10.193, 13.812], [7.574, 8.969, 2.744], [10.622, 13.0, 11.331], [13.142, 14.804, 9.404], [4.304, 14.459, 12.633], [9.52, 9.222, 11.625], [2.469, 7.868, 10.973], [8.791, 7.326, 5.721]], "Te": [[10.043, 0.045, 4.499], [11.339, 7.576, 12.312], [9.845, 12.674, 13.744], [12.032, 13.368, 7.647], [11.773, 3.361, 11.491], [3.722, 14.418, 6.659], [4.949, 9.68, 7.251], [6.063, 11.717, 8.714], [2.01, 13.64, 12.303], [0.405, 5.353, 8.917], [3.624, 0.865, 3.445], [11.395, 4.144, 3.395], [6.626, 12.353, 4.342], [9.193, 9.748, 6.29], [2.168, 3.392, 5.461], [13.752, 10.434, 5.732], [7.256, 4.207, 10.594], [9.233, 4.913, 0.004], [7.204, 1.345, 7.099], [0.363, 0.943, 8.673], [10.036, 11.001, 9.92], [3.628, 9.869, 11.994], [5.888, 12.694, 13.439], [8.937, 6.88, 3.226], [3.586, 3.057, 8.95], [6.561, 2.3, 13.408], [10.413, 6.031, 9.124], [5.305, 0.05, 10.377], [1.944, 7.556, 5.343], [7.409, 0.035, 1.647], [14.733, 12.505, 2.489], [10.501, 11.4, 2.59], [14.584, 9.767, 12.679], [0.545, 1.192, 1.178], [2.311, 5.266, 1.907], [6.877, 6.159, 6.926], [11.826, 2.615, 7.446], [12.809, 6.795, 6.22], [0.533, 8.091, 9.335], [5.892, 3.827, 2.365], [1.85, 6.352, 12.908], [14.423, 3.431, 4.607], [14.03, 0.505, 4.625], [12.916, 12.826, 0.423], [7.24, 9.565, 0.255], [2.286, 8.991, 0.888], [10.871, 1.208, 0.455], [13.113, 13.367, 11.474], [7.331, 8.327, 10.682], [11.195, 8.776, 0.046], [13.648, 7.484, 2.432], [2.686, 11.74, 4.365], [1.156, 2.398, 11.935], [4.374, 6.914, 9.597], [13.751, 4.578, 14.666], [5.226, 8.444, 3.47], [1.895, 12.004, 8.973], [4.373, 12.552, 0.903], [9.36, 0.147, 10.453], [5.473, 6.273, 14.092]]}}, "run_times": ["melt and quench on a learned NEP in LAMMPS, and an anneal on PET-MAD-S 1.6, 6 runs (100 atoms): 652 to 1,176 s each on 4 vCPUs (AMD EPYC, Intel Xeon).", "r²SCAN+rVV10 relaxation in VASP, 6 runs (100 atoms): 443 to 1,436 s each on 16 vCPUs (AMD EPYC, Intel Xeon).", "r²SCAN response to a field in VASP, 4 runs (100 atoms): 1,591 to 2,478 s each on 16 vCPUs (AMD EPYC, Intel Xeon).", "r²SCAN+rVV10 force constants in VASP, 4 runs (100 atoms): 317 to 738 s each on 16 vCPUs (AMD EPYC, Intel Xeon).", "r²SCAN+rVV10 elastic constants in VASP, 6 runs (100 atoms): 763 to 1,508 s each on 16 vCPUs (AMD EPYC, Intel Xeon).", "HSE06 levels in VASP, 4 runs (100 atoms): 114 to 139 s each on 16 vCPUs (AMD EPYC).", "r²SCAN optical spectrum in VASP, 4 runs (100 atoms): 470 to 736 s each on 16 vCPUs (AMD EPYC, Intel Xeon)."]}